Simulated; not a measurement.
{"formula": "HfTi4S8", "space_group": "R-3m", "property": "Bader charges", "method": {"name": "r²SCAN, with Bader's analysis of the density", "program": "our DFT code", "known_error": "In our tests on over 100 crystals, our DFT code's and VASP's mean charges of an element differed by 0.01 e in the median, and by about 0.3 e at most, in perchlorates, where our DFT code's match a calculation with all the electrons."}, "notes": ["Sites are numbered by element in the order of the structure's list, and are given only where an element's atoms differ by 0.05 e or more.", "A Bader charge is not an oxidation state: in a salt it's usually smaller, and in an alloy it also counts how the atoms share the space.", "Our own script averages the atoms' charges, and gives any maximum of the density on a bond between two like atoms of a non-metal or metalloid to those atoms.", "Electrons between the atoms, as in an electride, count as an atom's unless the density has a maximum there.", "The values leave out spin–orbit coupling."], "caution": "The crystal's structure or ground state is in some doubt; see the notes after the results.", "values": {"mean_charges_e": {"Hf": 2.14, "Ti": 1.74, "S": -1.14}, "charges_of_unlike_sites_e": {"S1": -1.03, "S2": -1.17}, "mean_basin_volumes_Å3": {"Hf": 12.3, "Ti": 9.2, "S": 24.3}}, "structure": {"cell": {"a": 6.898, "c": 17.717}, "sites": [["Hf", "3a", 0, 0, 0], ["Ti", "3b", 0, 0, 0.5], ["Ti", "9d", 0.5, 0, 0.5], ["S", "6c", 0, 0, 0.2442], ["S", "18h", 0.1641, 0.8359, 0.5822]], "relaxed_in": "r²SCAN", "starting_structure": "a calculated one from the Alexandria database"}, "ground_state": {"method": "r²SCAN", "program": "our DFT code", "energy_above_hull_meV_per_atom": 36, "magnetic_order": "ferrimagnetic", "kind_of_order_is_decided_in_this_method": false}, "notes_on_the_results": {"notes": ["The remaining notes are on the crystal's structure and ground state.", "The magnetic order is undecided, since the lowest states are too close to rank with confidence. DFT often gives a metal weak moments that the real one lacks, so this one's may not be real."]}, "run_times": {"this_property": ["Our DFT code, r²SCAN single point with Bader charges (13 atoms, 7×7×7 k-mesh, spin-polarised): 32 s on 16 vCPUs (AMD EPYC)."]}}